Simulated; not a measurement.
{"formula": "Ta2O5", "space_group": "C2/c", "property": "electronic permittivity and Born charges", "method": {"name": "HSE06 perturbation theory, with the ions held, on the structure from r²SCAN", "program": "dft", "known_error": "In our tests of HSE06 on 19 crystals without moments, the electronic permittivity was typically 2% from the measured one, and at worst 35% too low."}, "notes": ["The indices and the reflectance, at normal incidence, hold well below the gap and above the vibrations, and the polarisability is by Clausius and Mossotti's relation. A single permittivity is a mean over directions, and the single index and the reflectance follow from the mean electronic permittivity. The principal indices are listed lowest first, and the birefringence is their spread.", "Tensors have x along a and y in the plane of a and b, and a Born tensor is that of the atom at its site's listed position, with a row for each direction of the field. An element's sites are numbered in the structure's order.", "The structure's stability wasn't tested in HSE06.", "The values leave out spin–orbit coupling.", "The remaining notes are on the crystal's structure and ground state.", "In a wide-gap oxide of Ti, V, Nb, Ta, Mo or W, the gap in r²SCAN is typically 0 to 15% below the measured edge of absorption, by our tests."], "values": {"electronic_permittivity": 4.75, "refractive_index": 2.18, "principal_refractive_indices": [2.112, 2.144, 2.277], "birefringence": 0.166, "reflectance_below_the_gap": 0.138, "electronic_polarisability_Å3_per_formula_unit": 11.1, "electronic_permittivity_tensor": [[4.83, 0, -0.36], [0, 4.6, 0], [-0.36, 0, 4.82]], "born_charges_e": [{"site": "Ta", "mean": 7.05, "tensor": [[7.21, 0.3, -0.7], [-0.67, 6.83, -0.36], [-0.74, 0.76, 7.12]]}, {"site": "O1", "mean": -2.83, "tensor": [[-5.9, 0, -0.13], [0, -1.45, 0], [-0.12, 0, -1.13]]}, {"site": "O2", "mean": -2.71, "tensor": [[-1.34, -0.71, 0.78], [-0.43, -2.89, 1.92], [0.57, 2.36, -3.9]]}, {"site": "O3", "mean": -2.93, "tensor": [[-2.91, -1.42, -0.02], [-1.17, -3.21, 1.32], [0.23, 0.92, -2.66]]}]}, "measured": ["Measured on Ta2O5 (phase not stated): electronic permittivity 4.84 (from refractive index squared).", "Measured on Ta2O5 (phase not stated): electronic permittivity 4.84 (refractive index squared).", "Measured on Ta2O5 (phase not stated): refractive index 2.24 (single crystal, at 514.5 nm).", "Measured on Ta2O5 (phase not stated): refractive index 2.28 (at 400 nm)."], "structure": {"cell": {"a": 12.82, "b": 4.867, "c": 5.534, "beta": 103.83}, "sites": [["Ta", "8f", 0.1402, 0.2463, 0.2654], ["O", "4e", 0, 0.1031, 0.25], ["O", "8f", 0.1102, 0.4453, 0.9751], ["O", "8f", 0.2049, 0.0706, 0.6275]], "relaxed_in": "r²SCAN", "starting_structure": "a calculated one from the Open Quantum Materials Database"}, "ground_state": {"method": "r²SCAN", "program": "dft", "energy_above_hull_meV_per_atom": 0, "magnetic_order": "none"}, "run_times": {"this_property": ["HSE06 single point (14 atoms, 15 k-points): 11 s on 16 vCPUs (AMD EPYC).", "HSE06 DFPT permittivity and Born charges with their ground state, 2 runs (14 atoms): 2.1 min (15 k-points) and 10 min (60 k-points) on 16 vCPUs.", "Together these used 3.3 vCPU-hours."]}}